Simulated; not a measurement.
{"material": "amorphous Ta₀.₈Hf₀.₂O₂.₀₆N₀.₂₃ on GaN", "family": "amorphous insulators on GaN and silicon carbide", "design": {"channel": "GaN", "host": "Ta", "guest": "Hf", "share": 0.2, "nitrogen": 0.1}, "what": "one periodic stack of amorphous Ta₀.₈Hf₀.₂O₂.₀₆N₀.₂₃ and GaN(0001), with two interfaces", "formula": "Ga120Hf6Ta24H18N128O69", "method": "Quenched from the melt with the learned potential PET-MAD, and partly relaxed in r²SCAN with the channel's inner planes held. The barriers use this stack's line-up, HSE06 edges for the channel, and dielectric-dependent PBE0 edges for the vibrating glass. The channel is two mirrored halves, whose backs are capped with hydrogen and face each other across a gap.", "check_against_measurements": {"summary": "Barriers for holes were compared with 18 photoemission values from three groups, mostly of simple oxides on GaN. A change of insulator within one group's values was 0.63 eV off, against 1.03 eV for predicting no change, but among the metal oxides alone it was hardly better than predicting no change. Barriers for electrons failed the same check (1.6 eV off, no better than no change), and oxynitrides, the interface's own dipole and the other properties are unchecked.", "properties": {"barrier for holes": {"bar": "missed, with an error in a change of 0.63 eV, where 0.5 was allowed and predicting no change gives 1.03", "least_change_taken_as_resolved": "0.65 eV"}}, "failed": {"barrier for electrons": "an error in a change of 1.63 eV, against a bar of 0.50 and 1.60 for predicting no change"}}, "known_limit": "Against 12 measured cases on GaN and SiC, ten of this method's conduction edges were within about 0.8 eV, as often high as low. MgO's was about 3 eV too low, and that of an oxide of Al and Ti 1.5 eV too high. So a change in the barrier for electrons between insulators was no better than predicting none.", "caveats": ["By our own rule, a cell is partly crystallised if its cations' strongest Bragg peak is over half a perfect crystal's. Glassy ones have 0.15 to 0.4 of it, and some lie between.", "The hybrid's gaps of these glasses can miss those of real films by about 2 eV either way. Silica's is 9.9 eV against a measured 8.9 (Afanas'ev and Stesmans, 2000), and MgO's barriers on GaN are 2.3 eV for holes and 0.1 for electrons, against a measured 1.2 and 2.8 (Supardan and colleagues, 2019)."], "against_photoemission": "This very pair wasn't compared. In the check's Ta₂O₅ on GaN, the insulator's conduction edge over the channel's valence edge is 0.78 eV above one group's measured value, and the barrier for holes is 0.44 eV above one group's measured value. Nitrogen moves the valence edge, and this design may miss by another amount.", "quench_ps": 13.8, "partly_crystallised": false, "strongest_bragg_peak_of_the_cations": 0.437, "barriers_ev": {"electrons": 1.678, "holes": 0.23}, "r2scan_gap_at_one_k_point_ev": 1.769, "largest_force_left_ev_angstrom": 0.684, "structure_from_learned_potential": {"lattice_angstrom": [[9.567, 5.524, 0.0], [-9.567, 5.524, 0.0], [0.0, 0.0, 44.969]], "sites_fractional": [["Ga", 0.9979, 0.5017, 0.6234], ["Ga", 0.1642, 0.8353, 0.6165], ["Ga", 0.9984, 0.0068, 0.6223], ["Ga", 0.1649, 0.3372, 0.6229], ["Ga", 0.3335, 0.6662, 0.6237], ["Ga", 0.3285, 0.1724, 0.6238], ["Ga", 0.499, 0.5045, 0.6251], ["Ga", 0.6648, 0.835, 0.6235], ["Ga", 0.4999, 0.9993, 0.6224], ["Ga", 0.6642, 0.3356, 0.6232], ["Ga", 0.8262, 0.6661, 0.6256], ["Ga", 0.8314, 0.1729, 0.6245], ["N", 0.1666, 0.6692, 0.6097], ["N", 0.3324, 0.0041, 0.6105], ["N", 0.1651, 0.171, 0.6081], ["N", 0.3324, 0.5008, 0.609], ["N", 0.4975, 0.8328, 0.6092], ["N", 0.4978, 0.3362, 0.6097], ["N", 0.6649, 0.6689, 0.6091], ["N", 0.8296, 0.0048, 0.6101], ["N", 0.6645, 0.1687, 0.6092], ["N", 0.8317, 0.5034, 0.6103], ["N", 0.9955, 0.8342, 0.6106], ["N", 0.9974, 0.3354, 0.609], ["Ga", 0.167, 0.6651, 0.5654], ["Ga", 0.3351, 0.0026, 0.5655], ["Ga", 0.1669, 0.1679, 0.5655], ["Ga", 0.3338, 0.4996, 0.5661], ["Ga", 0.5, 0.8326, 0.566], ["Ga", 0.4999, 0.3345, 0.5664], ["Ga", 0.6658, 0.6663, 0.5663], ["Ga", 0.8322, 0.0009, 0.5663], ["Ga", 0.6674, 0.1675, 0.566], ["Ga", 0.8329, 0.5005, 0.5665], ["Ga", 0.997, 0.8329, 0.5656], ["Ga", 0.9997, 0.3328, 0.566], ["N", 0.0, 0.5, 0.5519], ["N", 0.1667, 0.8333, 0.5519], ["N", 0.0, 0.0, 0.5519], ["N", 0.1667, 0.3333, 0.5519], ["N", 0.3333, 0.6667, 0.5519], ["N", 0.3333, 0.1667, 0.5519], ["N", 0.5, 0.5, 0.5519], ["N", 0.6667, 0.8333, 0.5519], ["N", 0.5, 0.0, 0.5519], ["N", 0.6667, 0.3333, 0.5519], ["N", 0.8333, 0.6667, 0.5519], ["N", 0.8333, 0.1667, 0.5519], ["Ga", 0.0, 0.5, 0.5084], ["Ga", 0.1667, 0.8333, 0.5084], ["Ga", 0.0, 0.0, 0.5084], ["Ga", 0.1667, 0.3333, 0.5084], ["Ga", 0.3333, 0.6667, 0.5084], ["Ga", 0.3333, 0.1667, 0.5084], ["Ga", 0.5, 0.5, 0.5084], ["Ga", 0.6667, 0.8333, 0.5084], ["Ga", 0.5, 0.0, 0.5084], ["Ga", 0.6667, 0.3333, 0.5084], ["Ga", 0.8333, 0.6667, 0.5084], ["Ga", 0.8333, 0.1667, 0.5084], ["N", 0.1667, 0.6667, 0.4942], ["N", 0.3333, 1.0, 0.4942], ["N", 0.1667, 0.1667, 0.4942], ["N", 0.3333, 0.5, 0.4942], ["N", 0.5, 0.8333, 0.4942], ["N", 0.5, 0.3333, 0.4942], ["N", 0.6667, 0.6667, 0.4942], ["N", 0.8333, 1.0, 0.4942], ["N", 0.6667, 0.1667, 0.4942], ["N", 0.8333, 0.5, 0.4942], ["N", 0.0, 0.8333, 0.4942], ["N", 1.0, 0.3333, 0.4942], ["Ga", 0.1667, 0.6667, 0.4507], ["Ga", 0.3333, 1.0, 0.4507], ["Ga", 0.1667, 0.1667, 0.4507], ["Ga", 0.3333, 0.5, 0.4507], ["Ga", 0.5, 0.8333, 0.4507], ["Ga", 0.5, 0.3333, 0.4507], ["Ga", 0.6667, 0.6667, 0.4507], ["Ga", 0.8333, 1.0, 0.4507], ["Ga", 0.6667, 0.1667, 0.4507], ["Ga", 0.8333, 0.5, 0.4507], ["Ga", 0.0, 0.8333, 0.4507], ["Ga", 1.0, 0.3333, 0.4507], ["N", 0.0, 0.5, 0.4364], ["N", 0.1667, 0.8333, 0.4364], ["N", 0.0, 0.0, 0.4364], ["N", 0.1667, 0.3333, 0.4364], ["N", 0.3333, 0.6667, 0.4364], ["N", 0.3333, 0.1667, 0.4364], ["N", 0.5, 0.5, 0.4364], ["N", 0.6667, 0.8333, 0.4364], ["N", 0.5, 0.0, 0.4364], ["N", 0.6667, 0.3333, 0.4364], ["N", 0.8333, 0.6667, 0.4364], ["N", 0.8333, 0.1667, 0.4364], ["Ga", 0.0, 0.5, 0.3929], ["Ga", 0.1667, 0.8333, 0.3929], ["Ga", 0.0, 0.0, 0.3929], ["Ga", 0.1667, 0.3333, 0.3929], ["Ga", 0.3333, 0.6667, 0.3929], ["Ga", 0.3333, 0.1667, 0.3929], ["Ga", 0.5, 0.5, 0.3929], ["Ga", 0.6667, 0.8333, 0.3929], ["Ga", 0.5, 0.0, 0.3929], ["Ga", 0.6667, 0.3333, 0.3929], ["Ga", 0.8333, 0.6667, 0.3929], ["Ga", 0.8333, 0.1667, 0.3929], ["N", 0.1667, 0.6667, 0.3787], ["N", 0.3333, 1.0, 0.3787], ["N", 0.1667, 0.1667, 0.3787], ["N", 0.3333, 0.5, 0.3787], ["N", 0.5, 0.8333, 0.3787], ["N", 0.5, 0.3333, 0.3787], ["N", 0.6667, 0.6667, 0.3787], ["N", 0.8333, 1.0, 0.3787], ["N", 0.6667, 0.1667, 0.3787], ["N", 0.8333, 0.5, 0.3787], ["N", 0.0, 0.8333, 0.3787], ["N", 1.0, 0.3333, 0.3787], ["H", 0.3333, 1.0, 0.356], ["H", 0.1667, 0.1667, 0.356], ["H", 0.3333, 0.5, 0.356], ["H", 0.5, 0.8333, 0.356], ["H", 0.6667, 0.6667, 0.356], ["H", 0.6667, 0.1667, 0.356], ["H", 0.8333, 0.5, 0.356], ["H", 0.0, 0.8333, 0.356], ["H", 1.0, 0.3333, 0.356], ["Ga", 0.9984, 0.5008, 0.997], ["Ga", 0.1728, 0.8421, 0.9981], ["Ga", 0.9994, 0.0028, 0.9989], ["Ga", 0.1723, 0.3399, 0.0005], ["Ga", 0.3372, 0.6678, 0.0032], ["Ga", 0.3375, 0.17, 0.0022], ["Ga", 0.506, 0.5016, 0.0023], ["Ga", 0.6665, 0.8269, 0.9969], ["Ga", 0.502, 0.0027, 0.0003], ["Ga", 0.6674, 0.3353, 0.0015], ["Ga", 0.8349, 0.6686, 0.0002], ["Ga", 0.8366, 0.1724, 0.9991], ["N", 0.1663, 0.6704, 0.0126], ["N", 0.337, 0.0027, 0.015], ["N", 0.1677, 0.1685, 0.014], ["N", 0.3387, 0.5018, 0.016], ["N", 0.5062, 0.8371, 0.0136], ["N", 0.5029, 0.3341, 0.0162], ["N", 0.6702, 0.6702, 0.0152], ["N", 0.8291, 0.9987, 0.0124], ["N", 0.6687, 0.1674, 0.0141], ["N", 0.8367, 0.5031, 0.0141], ["N", 0.004, 0.8379, 0.0128], ["N", 0.0031, 0.3381, 0.0143], ["Ga", 0.1653, 0.667, 0.0569], ["Ga", 0.3335, 0.9997, 0.058], ["Ga", 0.1664, 0.1668, 0.0576], ["Ga", 0.3338, 0.4995, 0.0586], ["Ga", 0.5022, 0.8345, 0.0575], ["Ga", 0.5006, 0.3334, 0.0588], ["Ga", 0.6674, 0.668, 0.058], ["Ga", 0.8321, 0.9993, 0.0566], ["Ga", 0.6672, 0.1665, 0.0576], ["Ga", 0.8346, 0.5007, 0.0575], ["Ga", 0.0011, 0.8344, 0.0569], ["Ga", 0.0003, 0.3344, 0.0574], ["N", 0.0, 0.5, 0.072], ["N", 0.1667, 0.8333, 0.072], ["N", 0.0, 0.0, 0.072], ["N", 0.1667, 0.3333, 0.072], ["N", 0.3333, 0.6667, 0.072], ["N", 0.3333, 0.1667, 0.072], ["N", 0.5, 0.5, 0.072], ["N", 0.6667, 0.8333, 0.072], ["N", 0.5, 0.0, 0.072], ["N", 0.6667, 0.3333, 0.072], ["N", 0.8333, 0.6667, 0.072], ["N", 0.8333, 0.1667, 0.072], ["Ga", 0.0, 0.5, 0.1155], ["Ga", 0.1667, 0.8333, 0.1155], ["Ga", 0.0, 0.0, 0.1155], ["Ga", 0.1667, 0.3333, 0.1155], ["Ga", 0.3333, 0.6667, 0.1155], ["Ga", 0.3333, 0.1667, 0.1155], ["Ga", 0.5, 0.5, 0.1155], ["Ga", 0.6667, 0.8333, 0.1155], ["Ga", 0.5, 0.0, 0.1155], ["Ga", 0.6667, 0.3333, 0.1155], ["Ga", 0.8333, 0.6667, 0.1155], ["Ga", 0.8333, 0.1667, 0.1155], ["N", 0.1667, 0.6667, 0.1297], ["N", 0.3333, 1.0, 0.1297], ["N", 0.1667, 0.1667, 0.1297], ["N", 0.3333, 0.5, 0.1297], ["N", 0.5, 0.8333, 0.1297], ["N", 0.5, 0.3333, 0.1297], ["N", 0.6667, 0.6667, 0.1297], ["N", 0.8333, 1.0, 0.1297], ["N", 0.6667, 0.1667, 0.1297], ["N", 0.8333, 0.5, 0.1297], ["N", 0.0, 0.8333, 0.1297], ["N", 1.0, 0.3333, 0.1297], ["Ga", 0.1667, 0.6667, 0.1733], ["Ga", 0.3333, 1.0, 0.1733], ["Ga", 0.1667, 0.1667, 0.1733], ["Ga", 0.3333, 0.5, 0.1733], ["Ga", 0.5, 0.8333, 0.1733], ["Ga", 0.5, 0.3333, 0.1733], ["Ga", 0.6667, 0.6667, 0.1733], ["Ga", 0.8333, 1.0, 0.1733], ["Ga", 0.6667, 0.1667, 0.1733], ["Ga", 0.8333, 0.5, 0.1733], ["Ga", 0.0, 0.8333, 0.1733], ["Ga", 1.0, 0.3333, 0.1733], ["N", 0.0, 0.5, 0.1875], ["N", 0.1667, 0.8333, 0.1875], ["N", 0.0, 0.0, 0.1875], ["N", 0.1667, 0.3333, 0.1875], ["N", 0.3333, 0.6667, 0.1875], ["N", 0.3333, 0.1667, 0.1875], ["N", 0.5, 0.5, 0.1875], ["N", 0.6667, 0.8333, 0.1875], ["N", 0.5, 0.0, 0.1875], ["N", 0.6667, 0.3333, 0.1875], ["N", 0.8333, 0.6667, 0.1875], ["N", 0.8333, 0.1667, 0.1875], ["Ga", 0.0, 0.5, 0.231], ["Ga", 0.1667, 0.8333, 0.231], ["Ga", 0.0, 0.0, 0.231], ["Ga", 0.1667, 0.3333, 0.231], ["Ga", 0.3333, 0.6667, 0.231], ["Ga", 0.3333, 0.1667, 0.231], ["Ga", 0.5, 0.5, 0.231], ["Ga", 0.6667, 0.8333, 0.231], ["Ga", 0.5, 0.0, 0.231], ["Ga", 0.6667, 0.3333, 0.231], ["Ga", 0.8333, 0.6667, 0.231], ["Ga", 0.8333, 0.1667, 0.231], ["N", 0.1667, 0.6667, 0.2453], ["N", 0.3333, 1.0, 0.2453], ["N", 0.1667, 0.1667, 0.2453], ["N", 0.3333, 0.5, 0.2453], ["N", 0.5, 0.8333, 0.2453], ["N", 0.5, 0.3333, 0.2453], ["N", 0.6667, 0.6667, 0.2453], ["N", 0.8333, 1.0, 0.2453], ["N", 0.6667, 0.1667, 0.2453], ["N", 0.8333, 0.5, 0.2453], ["N", 0.0, 0.8333, 0.2453], ["N", 1.0, 0.3333, 0.2453], ["H", 0.3333, 1.0, 0.2679], ["H", 0.1667, 0.1667, 0.2679], ["H", 0.3333, 0.5, 0.2679], ["H", 0.5, 0.8333, 0.2679], ["H", 0.6667, 0.6667, 0.2679], ["H", 0.6667, 0.1667, 0.2679], ["H", 0.8333, 0.5, 0.2679], ["H", 0.0, 0.8333, 0.2679], ["H", 1.0, 0.3333, 0.2679], ["Ta", 0.2909, 0.3851, 0.8001], ["O", 0.0146, 0.2046, 0.7089], ["O", 0.5026, 0.6577, 0.7137], ["O", 0.019, 0.0406, 0.6616], ["O", 0.5777, 0.0419, 0.8487], ["Ta", 0.6245, 0.1464, 0.687], ["O", 0.1357, 0.21, 0.8043], ["O", 0.8153, 0.6763, 0.9602], ["O", 0.2075, 0.9548, 0.9009], ["Ta", 0.1854, 0.9832, 0.8089], ["O", 0.6982, 0.2031, 0.9085], ["O", 0.9506, 0.2726, 0.7764], ["O", 0.6376, 0.3121, 0.6642], ["O", 0.6804, 0.4376, 0.8569], ["Ta", 0.9343, 0.0992, 0.8114], ["O", 0.3894, 0.2055, 0.9055], ["O", 0.8071, 0.4328, 0.772], ["O", 0.6862, 0.3304, 0.9613], ["O", 0.0986, 0.0096, 0.717], ["O", 0.2031, 0.4808, 0.8203], ["O", 0.6458, 0.722, 0.8481], ["O", 0.5757, 0.2305, 0.7626], ["N", 0.5014, 0.513, 0.6673], ["Ta", 0.3495, 0.5313, 0.6923], ["O", 0.0153, 0.9832, 0.8788], ["O", 0.626, 0.8992, 0.9013], ["O", 0.1744, 0.2742, 0.8632], ["O", 0.6329, 0.78, 0.9542], ["Ta", 0.0788, 0.4446, 0.756], ["Ta", 0.9573, 0.9108, 0.7487], ["Ta", 0.8814, 0.5453, 0.8664], ["Ta", 0.6816, 0.6426, 0.9311], ["O", 0.8668, 0.2063, 0.9583], ["Ta", 0.4945, 0.9667, 0.8127], ["O", 0.2889, 0.8565, 0.846], ["Ta", 0.1987, 0.1307, 0.8791], ["O", 0.982, 0.0305, 0.9588], ["O", 0.8795, 0.9979, 0.7739], ["Hf", 0.4836, 0.335, 0.6903], ["N", 0.688, 0.5524, 0.7946], ["Hf", 0.0775, 0.3947, 0.8614], ["O", 0.3122, 0.3363, 0.708], ["Hf", 0.7518, 0.2199, 0.7601], ["O", 0.135, 0.4155, 0.9057], ["O", 0.1538, 0.3448, 0.6644], ["Hf", 0.4861, 0.8331, 0.9335], ["O", 0.825, 0.2119, 0.6661], ["Ta", 0.9054, 0.6138, 0.7944], ["N", 0.0915, 0.5904, 0.7785], ["Ta", 0.1767, 0.5216, 0.9398], ["Ta", 0.3449, 0.0358, 0.9328], ["O", 0.1424, 0.0179, 0.772], ["N", 0.9317, 0.7448, 0.7644], ["O", 0.1046, 0.7871, 0.8091], ["O", 0.9121, 0.1434, 0.9008], ["Ta", 0.0075, 0.183, 0.937], ["Ta", 0.6323, 0.5538, 0.8348], ["O", 0.6583, 0.0571, 0.7894], ["Ta", 0.8468, 0.8403, 0.8586], ["O", 0.3471, 0.6631, 0.9624], ["O", 0.0064, 0.4946, 0.6636], ["Hf", 0.3761, 0.3495, 0.9339], ["Ta", 0.6799, 0.7019, 0.6896], ["O", 0.5201, 0.9948, 0.6631], ["O", 0.4882, 0.1659, 0.7064], ["O", 0.9151, 0.3754, 0.7255], ["O", 0.7844, 0.7554, 0.8985], ["O", 0.5284, 0.4877, 0.9624], ["N", 0.1898, 0.3628, 0.9584], ["O", 0.1772, 0.2, 0.9186], ["O", 0.4202, 0.3579, 0.7749], ["N", 0.8614, 0.6921, 0.8387], ["O", 0.4343, 0.4508, 0.8294], ["N", 0.9785, 0.5338, 0.8322], ["O", 0.2065, 0.6184, 0.8624], ["O", 0.9965, 0.9639, 0.8231], ["O", 0.8072, 0.8193, 0.719], ["O", 0.6171, 0.4709, 0.7228], ["O", 0.1707, 0.4944, 0.7132], ["O", 0.7998, 0.6654, 0.6659], ["Ta", 0.1895, 0.6604, 0.8199], ["O", 0.2706, 0.1065, 0.8424], ["O", 0.2092, 0.9002, 0.958], ["Ta", 0.9963, 0.3563, 0.6893], ["O", 0.252, 0.4556, 0.7648], ["O", 0.929, 0.2399, 0.8358], ["O", 0.4165, 0.9448, 0.9061], ["O", 0.4866, 0.9893, 0.9584], ["Hf", 0.7222, 0.0746, 0.8806], ["Ta", 0.605, 0.4108, 0.763], ["O", 0.3885, 0.771, 0.8053], ["O", 0.0372, 0.7009, 0.8871], ["O", 0.3108, 0.1878, 0.6644], ["Ta", 0.2339, 0.7955, 0.8851], ["O", 0.3758, 0.0264, 0.7983], ["O", 0.3344, 0.6454, 0.6638], ["O", 0.2897, 0.6961, 0.9137], ["O", 0.6974, 0.1149, 0.7218], ["N", 0.0005, 0.4948, 0.9532], ["O", 0.6728, 0.8279, 0.6644], ["Ta", 0.8052, 0.3722, 0.9297], ["O", 0.3693, 0.1879, 0.9611], ["Ta", 0.1384, 0.1553, 0.6912], ["O", 0.5046, 0.5216, 0.9101], ["O", 0.9172, 0.4088, 0.886], ["O", 0.7653, 0.5057, 0.9135], ["O", 0.8024, 0.9849, 0.8436]]}, "structure_after_r2scan": {"lattice_angstrom": [[9.567, 5.524, 0.0], [-9.567, 5.524, 0.0], [0.0, 0.0, 44.969]], "sites_fractional": [["Ga", 0.9957, 0.4968, 0.6245], ["Ga", 0.1623, 0.8315, 0.6174], ["Ga", 0.9963, 0.0022, 0.6224], ["Ga", 0.1626, 0.3326, 0.6235], ["Ga", 0.3316, 0.6614, 0.6246], ["Ga", 0.326, 0.1674, 0.6243], ["Ga", 0.4967, 0.4991, 0.6257], ["Ga", 0.6628, 0.8303, 0.624], ["Ga", 0.4975, 0.9943, 0.6226], ["Ga", 0.6619, 0.3303, 0.6241], ["Ga", 0.8233, 0.661, 0.626], ["Ga", 0.8291, 0.168, 0.6249], ["N", 0.1644, 0.6648, 0.6103], ["N", 0.3306, 0.9999, 0.6104], ["N", 0.1634, 0.1672, 0.6083], ["N", 0.3302, 0.4965, 0.6092], ["N", 0.4954, 0.8278, 0.6093], ["N", 0.4961, 0.3313, 0.61], ["N", 0.6625, 0.6646, 0.6092], ["N", 0.8273, 0.0004, 0.6101], ["N", 0.6626, 0.1644, 0.6094], ["N", 0.8298, 0.4984, 0.6107], ["N", 0.9934, 0.8296, 0.6105], ["N", 0.9954, 0.3312, 0.6093], ["Ga", 0.1667, 0.6645, 0.5659], ["Ga", 0.3348, 0.0021, 0.5658], ["Ga", 0.1669, 0.1678, 0.5658], ["Ga", 0.3336, 0.4991, 0.5664], ["Ga", 0.4997, 0.8319, 0.5662], ["Ga", 0.4998, 0.334, 0.5668], ["Ga", 0.6656, 0.6659, 0.5665], ["Ga", 0.8317, 0.0005, 0.5666], ["Ga", 0.6672, 0.1672, 0.5663], ["Ga", 0.8326, 0.4999, 0.5669], ["Ga", 0.9968, 0.8324, 0.5659], ["Ga", 0.9995, 0.3324, 0.5663], ["N", 0.0, 0.5, 0.5519], ["N", 0.1667, 0.8333, 0.5519], ["N", 0.0, 0.0, 0.5519], ["N", 0.1667, 0.3333, 0.5519], ["N", 0.3333, 0.6667, 0.5519], ["N", 0.3333, 0.1667, 0.5519], ["N", 0.5, 0.5, 0.5519], ["N", 0.6667, 0.8333, 0.5519], ["N", 0.5, 0.0, 0.5519], ["N", 0.6667, 0.3333, 0.5519], ["N", 0.8333, 0.6667, 0.5519], ["N", 0.8333, 0.1667, 0.5519], ["Ga", 0.0, 0.5, 0.5084], ["Ga", 0.1667, 0.8333, 0.5084], ["Ga", 0.0, 0.0, 0.5084], ["Ga", 0.1667, 0.3333, 0.5084], ["Ga", 0.3333, 0.6667, 0.5084], ["Ga", 0.3333, 0.1667, 0.5084], ["Ga", 0.5, 0.5, 0.5084], ["Ga", 0.6667, 0.8333, 0.5084], ["Ga", 0.5, 0.0, 0.5084], ["Ga", 0.6667, 0.3333, 0.5084], ["Ga", 0.8333, 0.6667, 0.5084], ["Ga", 0.8333, 0.1667, 0.5084], ["N", 0.1667, 0.6667, 0.4942], ["N", 0.3333, 1.0, 0.4942], ["N", 0.1667, 0.1667, 0.4942], ["N", 0.3333, 0.5, 0.4942], ["N", 0.5, 0.8333, 0.4942], ["N", 0.5, 0.3333, 0.4942], ["N", 0.6667, 0.6667, 0.4942], ["N", 0.8333, 1.0, 0.4942], ["N", 0.6667, 0.1667, 0.4942], ["N", 0.8333, 0.5, 0.4942], ["N", 0.0, 0.8333, 0.4942], ["N", 1.0, 0.3333, 0.4942], ["Ga", 0.1667, 0.6667, 0.4507], ["Ga", 0.3333, 1.0, 0.4507], ["Ga", 0.1667, 0.1667, 0.4507], ["Ga", 0.3333, 0.5, 0.4507], ["Ga", 0.5, 0.8333, 0.4507], ["Ga", 0.5, 0.3333, 0.4507], ["Ga", 0.6667, 0.6667, 0.4507], ["Ga", 0.8333, 1.0, 0.4507], ["Ga", 0.6667, 0.1667, 0.4507], ["Ga", 0.8333, 0.5, 0.4507], ["Ga", 0.0, 0.8333, 0.4507], ["Ga", 1.0, 0.3333, 0.4507], ["N", 0.0, 0.5, 0.4364], ["N", 0.1667, 0.8333, 0.4364], ["N", 0.0, 0.0, 0.4364], ["N", 0.1667, 0.3333, 0.4364], ["N", 0.3333, 0.6667, 0.4364], ["N", 0.3333, 0.1667, 0.4364], ["N", 0.5, 0.5, 0.4364], ["N", 0.6667, 0.8333, 0.4364], ["N", 0.5, 0.0, 0.4364], ["N", 0.6667, 0.3333, 0.4364], ["N", 0.8333, 0.6667, 0.4364], ["N", 0.8333, 0.1667, 0.4364], ["Ga", 0.0, 0.5, 0.3929], ["Ga", 0.1667, 0.8333, 0.3929], ["Ga", 0.0, 0.0, 0.3929], ["Ga", 0.1667, 0.3333, 0.3929], ["Ga", 0.3333, 0.6667, 0.3929], ["Ga", 0.3333, 0.1667, 0.3929], ["Ga", 0.5, 0.5, 0.3929], ["Ga", 0.6667, 0.8333, 0.3929], ["Ga", 0.5, 0.0, 0.3929], ["Ga", 0.6667, 0.3333, 0.3929], ["Ga", 0.8333, 0.6667, 0.3929], ["Ga", 0.8333, 0.1667, 0.3929], ["N", 0.1667, 0.6667, 0.3787], ["N", 0.3333, 1.0, 0.3787], ["N", 0.1667, 0.1667, 0.3787], ["N", 0.3333, 0.5, 0.3787], ["N", 0.5, 0.8333, 0.3787], ["N", 0.5, 0.3333, 0.3787], ["N", 0.6667, 0.6667, 0.3787], ["N", 0.8333, 1.0, 0.3787], ["N", 0.6667, 0.1667, 0.3787], ["N", 0.8333, 0.5, 0.3787], ["N", 0.0, 0.8333, 0.3787], ["N", 1.0, 0.3333, 0.3787], ["H", 0.3333, 1.0, 0.356], ["H", 0.1667, 0.1667, 0.356], ["H", 0.3333, 0.5, 0.356], ["H", 0.5, 0.8333, 0.356], ["H", 0.6667, 0.6667, 0.356], ["H", 0.6667, 0.1667, 0.356], ["H", 0.8333, 0.5, 0.356], ["H", 0.0, 0.8333, 0.356], ["H", 1.0, 0.3333, 0.356], ["Ga", 0.0019, 0.5025, 0.9973], ["Ga", 0.1732, 0.8425, 0.9984], ["Ga", 0.0, 0.0047, 0.9993], ["Ga", 0.1749, 0.3396, 0.0006], ["Ga", 0.3386, 0.6694, 0.0036], ["Ga", 0.3401, 0.1702, 0.0019], ["Ga", 0.5085, 0.5036, 0.0016], ["Ga", 0.6663, 0.8295, 0.9971], ["Ga", 0.5029, 0.0023, 1.0], ["Ga", 0.6693, 0.3362, 0.0018], ["Ga", 0.8356, 0.6704, 0.0005], ["Ga", 0.8387, 0.1737, 0.9985], ["N", 0.1675, 0.6715, 0.0131], ["N", 0.3386, 0.0033, 0.015], ["N", 0.1704, 0.1687, 0.014], ["N", 0.341, 0.5031, 0.0157], ["N", 0.5057, 0.8381, 0.0144], ["N", 0.5047, 0.3356, 0.016], ["N", 0.6708, 0.6715, 0.0153], ["N", 0.8303, 0.0013, 0.0127], ["N", 0.6706, 0.1677, 0.0139], ["N", 0.8388, 0.5042, 0.0139], ["N", 0.005, 0.8397, 0.0129], ["N", 0.0049, 0.338, 0.014], ["Ga", 0.1654, 0.6671, 0.057], ["Ga", 0.334, 1.0, 0.0579], ["Ga", 0.1668, 0.1669, 0.0575], ["Ga", 0.3342, 0.4997, 0.0584], ["Ga", 0.5021, 0.8347, 0.0576], ["Ga", 0.5006, 0.3337, 0.0585], ["Ga", 0.6671, 0.6679, 0.0579], ["Ga", 0.8319, 0.9998, 0.0566], ["Ga", 0.6674, 0.1663, 0.0574], ["Ga", 0.8349, 0.5011, 0.0574], ["Ga", 0.0012, 0.8347, 0.0569], ["Ga", 0.0003, 0.3341, 0.0572], ["N", 0.0, 0.5, 0.072], ["N", 0.1667, 0.8333, 0.072], ["N", 0.0, 0.0, 0.072], ["N", 0.1667, 0.3333, 0.072], ["N", 0.3333, 0.6667, 0.072], ["N", 0.3333, 0.1667, 0.072], ["N", 0.5, 0.5, 0.072], ["N", 0.6667, 0.8333, 0.072], ["N", 0.5, 0.0, 0.072], ["N", 0.6667, 0.3333, 0.072], ["N", 0.8333, 0.6667, 0.072], ["N", 0.8333, 0.1667, 0.072], ["Ga", 0.0, 0.5, 0.1155], ["Ga", 0.1667, 0.8333, 0.1155], ["Ga", 0.0, 0.0, 0.1155], ["Ga", 0.1667, 0.3333, 0.1155], ["Ga", 0.3333, 0.6667, 0.1155], ["Ga", 0.3333, 0.1667, 0.1155], ["Ga", 0.5, 0.5, 0.1155], ["Ga", 0.6667, 0.8333, 0.1155], ["Ga", 0.5, 0.0, 0.1155], ["Ga", 0.6667, 0.3333, 0.1155], ["Ga", 0.8333, 0.6667, 0.1155], ["Ga", 0.8333, 0.1667, 0.1155], ["N", 0.1667, 0.6667, 0.1297], ["N", 0.3333, 1.0, 0.1297], ["N", 0.1667, 0.1667, 0.1297], ["N", 0.3333, 0.5, 0.1297], ["N", 0.5, 0.8333, 0.1297], ["N", 0.5, 0.3333, 0.1297], ["N", 0.6667, 0.6667, 0.1297], ["N", 0.8333, 1.0, 0.1297], ["N", 0.6667, 0.1667, 0.1297], ["N", 0.8333, 0.5, 0.1297], ["N", 0.0, 0.8333, 0.1297], ["N", 1.0, 0.3333, 0.1297], ["Ga", 0.1667, 0.6667, 0.1733], ["Ga", 0.3333, 1.0, 0.1733], ["Ga", 0.1667, 0.1667, 0.1733], ["Ga", 0.3333, 0.5, 0.1733], ["Ga", 0.5, 0.8333, 0.1733], ["Ga", 0.5, 0.3333, 0.1733], ["Ga", 0.6667, 0.6667, 0.1733], ["Ga", 0.8333, 1.0, 0.1733], ["Ga", 0.6667, 0.1667, 0.1733], ["Ga", 0.8333, 0.5, 0.1733], ["Ga", 0.0, 0.8333, 0.1733], ["Ga", 1.0, 0.3333, 0.1733], ["N", 0.0, 0.5, 0.1875], ["N", 0.1667, 0.8333, 0.1875], ["N", 0.0, 0.0, 0.1875], ["N", 0.1667, 0.3333, 0.1875], ["N", 0.3333, 0.6667, 0.1875], ["N", 0.3333, 0.1667, 0.1875], ["N", 0.5, 0.5, 0.1875], ["N", 0.6667, 0.8333, 0.1875], ["N", 0.5, 0.0, 0.1875], ["N", 0.6667, 0.3333, 0.1875], ["N", 0.8333, 0.6667, 0.1875], ["N", 0.8333, 0.1667, 0.1875], ["Ga", 0.0, 0.5, 0.231], ["Ga", 0.1667, 0.8333, 0.231], ["Ga", 0.0, 0.0, 0.231], ["Ga", 0.1667, 0.3333, 0.231], ["Ga", 0.3333, 0.6667, 0.231], ["Ga", 0.3333, 0.1667, 0.231], ["Ga", 0.5, 0.5, 0.231], ["Ga", 0.6667, 0.8333, 0.231], ["Ga", 0.5, 0.0, 0.231], ["Ga", 0.6667, 0.3333, 0.231], ["Ga", 0.8333, 0.6667, 0.231], ["Ga", 0.8333, 0.1667, 0.231], ["N", 0.1667, 0.6667, 0.2453], ["N", 0.3333, 1.0, 0.2453], ["N", 0.1667, 0.1667, 0.2453], ["N", 0.3333, 0.5, 0.2453], ["N", 0.5, 0.8333, 0.2453], ["N", 0.5, 0.3333, 0.2453], ["N", 0.6667, 0.6667, 0.2453], ["N", 0.8333, 1.0, 0.2453], ["N", 0.6667, 0.1667, 0.2453], ["N", 0.8333, 0.5, 0.2453], ["N", 0.0, 0.8333, 0.2453], ["N", 1.0, 0.3333, 0.2453], ["H", 0.3333, 1.0, 0.2679], ["H", 0.1667, 0.1667, 0.2679], ["H", 0.3333, 0.5, 0.2679], ["H", 0.5, 0.8333, 0.2679], ["H", 0.6667, 0.6667, 0.2679], ["H", 0.6667, 0.1667, 0.2679], ["H", 0.8333, 0.5, 0.2679], ["H", 0.0, 0.8333, 0.2679], ["H", 1.0, 0.3333, 0.2679], ["Ta", 0.278, 0.3606, 0.8023], ["O", 0.0086, 0.1893, 0.7093], ["O", 0.4942, 0.6412, 0.7138], ["O", 0.0112, 0.0275, 0.6617], ["O", 0.5701, 0.0299, 0.8485], ["Ta", 0.6171, 0.1313, 0.6873], ["O", 0.1183, 0.1874, 0.805], ["O", 0.8156, 0.677, 0.9608], ["O", 0.2057, 0.9417, 0.9005], ["Ta", 0.1702, 0.96, 0.8085], ["O", 0.6923, 0.1884, 0.9089], ["O", 0.9337, 0.2479, 0.7781], ["O", 0.6332, 0.3007, 0.6649], ["O", 0.6751, 0.4215, 0.8601], ["Ta", 0.9171, 0.0786, 0.8109], ["O", 0.3867, 0.1924, 0.9051], ["O", 0.7905, 0.4076, 0.7726], ["O", 0.6882, 0.3247, 0.9618], ["O", 0.0887, 0.9893, 0.7166], ["O", 0.1893, 0.4566, 0.8219], ["O", 0.6343, 0.699, 0.8496], ["O", 0.5589, 0.2029, 0.7634], ["N", 0.4946, 0.4985, 0.6677], ["Ta", 0.3399, 0.5152, 0.6927], ["O", 0.0059, 0.9694, 0.8783], ["O", 0.6328, 0.8986, 0.9001], ["O", 0.1717, 0.2589, 0.8635], ["O", 0.63, 0.7912, 0.9564], ["Ta", 0.067, 0.4205, 0.7573], ["Ta", 0.948, 0.8897, 0.7493], ["Ta", 0.8791, 0.5325, 0.8668], ["Ta", 0.6894, 0.614, 0.9292], ["O", 0.8683, 0.2147, 0.9565], ["Ta", 0.48, 0.9431, 0.8137], ["O", 0.292, 0.839, 0.8463], ["Ta", 0.1909, 0.1104, 0.8792], ["O", 0.9823, 0.0419, 0.9599], ["O", 0.8673, 0.9744, 0.7734], ["Hf", 0.4774, 0.3207, 0.6913], ["N", 0.6748, 0.5229, 0.7971], ["Hf", 0.0671, 0.3705, 0.8631], ["O", 0.3041, 0.3207, 0.7082], ["Hf", 0.7353, 0.1953, 0.7611], ["O", 0.1313, 0.397, 0.9073], ["O", 0.1499, 0.3337, 0.6649], ["Hf", 0.495, 0.8301, 0.9331], ["O", 0.8196, 0.1982, 0.6664], ["Ta", 0.8911, 0.5896, 0.796], ["N", 0.0782, 0.5646, 0.7797], ["Ta", 0.1818, 0.52, 0.9398], ["Ta", 0.345, 0.0269, 0.9325], ["O", 0.1329, 0.0012, 0.7716], ["N", 0.9209, 0.7255, 0.7663], ["O", 0.0971, 0.7643, 0.8107], ["O", 0.9166, 0.1478, 0.8994], ["Ta", 0.0154, 0.1894, 0.9356], ["Ta", 0.6193, 0.5293, 0.8373], ["O", 0.6471, 0.0341, 0.7903], ["Ta", 0.8361, 0.8214, 0.8579], ["O", 0.3418, 0.6641, 0.9628], ["O", 0.9999, 0.4814, 0.6646], ["Hf", 0.3751, 0.3389, 0.9333], ["Ta", 0.671, 0.6896, 0.6896], ["O", 0.5123, 0.981, 0.663], ["O", 0.4799, 0.1498, 0.7065], ["O", 0.9057, 0.3542, 0.7261], ["O", 0.7829, 0.7419, 0.8985], ["O", 0.5291, 0.486, 0.9616], ["N", 0.1955, 0.3603, 0.9585], ["O", 0.1741, 0.1823, 0.9189], ["O", 0.407, 0.3324, 0.7771], ["N", 0.8522, 0.6725, 0.8391], ["O", 0.4224, 0.4282, 0.8315], ["N", 0.9642, 0.5095, 0.8326], ["O", 0.1923, 0.5968, 0.8628], ["O", 0.9814, 0.9426, 0.8225], ["O", 0.7985, 0.7991, 0.7192], ["O", 0.6031, 0.4481, 0.7246], ["O", 0.1634, 0.4771, 0.7142], ["O", 0.7913, 0.6528, 0.6659], ["Ta", 0.1825, 0.6394, 0.8206], ["O", 0.2554, 0.082, 0.8418], ["O", 0.2086, 0.897, 0.9584], ["Ta", 0.9904, 0.3419, 0.6901], ["O", 0.2379, 0.4288, 0.7666], ["O", 0.9107, 0.2128, 0.8389], ["O", 0.4123, 0.9317, 0.9059], ["O", 0.4869, 0.9855, 0.958], ["Hf", 0.7257, 0.0705, 0.8783], ["Ta", 0.5907, 0.3844, 0.7646], ["O", 0.3775, 0.746, 0.8056], ["O", 0.036, 0.6887, 0.8872], ["O", 0.304, 0.173, 0.6647], ["Ta", 0.2336, 0.7808, 0.8853], ["O", 0.3619, 0.0009, 0.7984], ["O", 0.3263, 0.6312, 0.6643], ["O", 0.2985, 0.6824, 0.9119], ["O", 0.6852, 0.0946, 0.722], ["N", 0.0079, 0.4945, 0.9536], ["O", 0.665, 0.8177, 0.6647], ["Ta", 0.8065, 0.3499, 0.9311], ["O", 0.3736, 0.1841, 0.9609], ["Ta", 0.1311, 0.1378, 0.6918], ["O", 0.5084, 0.5012, 0.9082], ["O", 0.9152, 0.3993, 0.8883], ["O", 0.7657, 0.4939, 0.9158], ["O", 0.7851, 0.9594, 0.8422]]}, "definitions": "The barrier for holes is the channel's valence edge less the insulator's, and that for electrons is the insulator's conduction edge less the channel's. By our own rule, the glass's valence edge passes over one filled level for every 20 anions, which in oxides usually puts it 0.2 to 0.7 eV under the highest, and with nitrogen can put it further. Its conduction edge passes over up to as many empty levels that are spread over fewer than ten atoms.", "run_times": ["r²SCAN and HSE06 on the channel's crystal (4 atoms): 11 s on 16 vCPUs (Intel Xeon).", "melt, quench and vibrations of the glass with PET-MAD, 6 runs (99 atoms): 874 to 940 s each on 4 vCPUs (Intel Xeon).", "r²SCAN relaxation of the glass in the DFT code, 6 runs (99 atoms): 133 to 1,050 s each on 16 vCPUs (AMD EPYC, Intel Xeon).", "levels of the glass in the DFT code, once with HSE06 and twice with dielectric-dependent PBE0, 6 runs (99 atoms): 275 to 479 s each on 16 vCPUs (AMD EPYC, Intel Xeon).", "melt and quench of the insulator on the channel with PET-MAD, 10 runs (275 atoms): 544 to 1,701 s each on 16 vCPUs (AMD EPYC, Intel Xeon).", "r²SCAN relaxation of the stack in the DFT code, 10 runs (365 atoms): 399 to 1,304 s each on 16 vCPUs (Intel Xeon)."]}